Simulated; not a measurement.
{"formula": "TlSCN", "space_group": "Pbcm", "property": "elastic stiffness", "method": {"name": "r²SCAN, from the stresses under strains of about 1% with the atoms relaxed, at 0 K", "program": "dft", "known_error": "In our tests of r²SCAN on semiconductors and insulators without moments, the bulk modulus was typically 6% from the measured one (167 crystals), and the shear modulus 4%, mostly too high (57)."}, "notes": ["The constants are the independent ones, in Voigt's notation, with x along a and y in the plane of a and b.", "The first three moduli are a polycrystal's, as Hill's means of Reuss's and Voigt's bounds, and they give the sound speeds and the Debye temperature. The hydrostatic bulk modulus is a single crystal's, in the limit of zero pressure. The minimum conductivity is Cahill's estimate of what vibrations alone would carry in the same solid fully disordered, at high temperature, and isn't the crystal's.", "An elastically stable crystal can still have unstable vibrations.", "The values leave out spin–orbit coupling.", "The remaining notes are on the crystal's structure and ground state.", "The gap in r²SCAN is typically 20 to 30% too narrow, by our tests.", "With spin–orbit coupling a gap in r²SCAN is usually too narrow, so it needn't be nearer the real one than the gap without."], "values": {"bulk_modulus_GPa": 21.2, "shear_modulus_GPa": 8.8, "young_modulus_GPa": 23.3, "poisson_ratio": 0.32, "elastically_stable": true, "elastic_constants_GPa": {"C11": 36.9, "C12": 21.7, "C13": 14.7, "C22": 38.3, "C23": 14.4, "C33": 23.5, "C44": 9.2, "C55": 8.7, "C66": 11.2}, "density_g_per_cm3": 5.02, "hydrostatic_bulk_modulus_GPa": 20.2, "bulk_modulus_bounds_GPa": [20.2, 22.3], "shear_modulus_bounds_GPa": [8.6, 9.0], "universal_anisotropy_index": 0.31, "bulk_over_shear_modulus": 2.4, "young_moduli_along_x_y_z_GPa": [22.2, 23.7, 16.3], "linear_compressibilities_along_x_y_z_per_TPa": [9.34, 9.12, 31.1], "longitudinal_sound_speed_km_per_s": 2.56, "transverse_sound_speed_km_per_s": 1.33, "mean_sound_speed_km_per_s": 1.49, "debye_temperature_K": 158, "minimum_lattice_thermal_conductivity_W_per_m_K": 0.37}, "measured": ["Measured: density 4.954 g/cm³ (293 K).", "Measured: density 4.956 g/cm³ (293 K)."], "structure": {"cell": {"a": 6.81, "b": 6.78, "c": 7.526}, "sites": [["Tl", "4c", 0.2083, 0.25, 0], ["C", "4d", 0.2382, 0.7193, 0.25], ["N", "4d", 0.118, 0.5937, 0.25], ["S", "4d", 0.4032, 0.8936, 0.25]], "relaxed_in": "r²SCAN", "starting_structure": "a calculated one from the Materials Cloud three-dimensional crystals database, as copied in the data set Massive Atomic Diversity"}, "ground_state": {"method": "r²SCAN", "program": "dft", "energy_above_hull_meV_per_atom": 165, "magnetic_order": "none"}, "run_times": {"this_property": ["r²SCAN relaxation in a fixed cell for the elastic constants, 7 runs (16 atoms, 54 k-points): from 6 s (1 step) to 16 s (6 steps) on 16 vCPUs (AMD EPYC), summing to 85 s."]}}